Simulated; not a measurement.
{"formula": "Li2MoO3(TeO3)", "space_group": "P2_1/c", "property": "the gap, split-off energies, and Rashba and valley splittings of an insulator", "method": {"name": "a study of the band edges with spin–orbit coupling, starting from the crystal as relaxed in r²SCAN", "program": "dft", "settings": {"functional": "r2SCAN"}, "run_in": "r²SCAN with spin–orbit coupling", "as_run": ["The DFT code calculated the crystal again in r²SCAN with spin–orbit coupling, self-consistently and with no atom moved."], "in_general": "The DFT code finds the band edges self-consistently with spin–orbit coupling, on the ground state's structure. A Rashba or other linear coefficient is half the slope at which the spins' branches part, from where time reversal joins them. In r²SCAN, split-off energies lie typically 5% under the measurements in Carrier and Wei (arXiv:cond-mat/0403409). One giant Rashba splitting matches Sakano's photoemission (arXiv:1205.3005). The gaps are too narrow. The DFT code gives the levels and spins. Our own scripts take their differences and slopes, and take the crystal field out of a split-off energy by Hopfield's model."}, "notes": ["The DFT code calculated the crystal again in r²SCAN with spin–orbit coupling, self-consistently and with no atom moved.", "The crystal has an inversion, which with time reversal keeps every level twofold, so no band's spins are split."], "structure": {"cell": {"a": 5.378, "b": 13.071, "c": 8.437, "beta": 124.49}, "sites": [["Li", "4e", 0.0335, 0.0685, 0.2348], ["Li", "4e", 0.2606, 0.1458, 0.0169], ["Mo", "4e", 0.4736, 0.0892, 0.7545], ["Te", "4e", 0.1845, 0.7081, 0.9351], ["O", "4e", 0.1661, 0.055, 0.7675], ["O", "4e", 0.1943, 0.691, 0.71], ["O", "4e", 0.2179, 0.2495, 0.6908], ["O", "4e", 0.3025, 0.0209, 0.1627], ["O", "4e", 0.3107, 0.091, 0.5078], ["O", "4e", 0.3329, 0.6553, 0.4652]], "relaxed_in": "r²SCAN", "starting_structure": "a measured one from the Crystallography Open Database"}, "values": {"band_gap_with_spin–orbit_coupling_in_r²SCAN_in_eV": 3.34, "split-off_energy_of_the_valence_edge_in_r²SCAN_in_eV": null, "spin_splitting_at_the_valence_edge_in_r²SCAN_in_meV": 0, "linear_coefficient_of_the_valence_edge's_spin_splitting_in_r²SCAN_in_eV_Å": 0, "share_of_Rashba's_pattern_in_the_valence_edge's_spins_in_r²SCAN_in_%": 0, "share_of_the_valence_edge's_spins_on_one_axis_in_r²SCAN_in_%": null, "overall_share_of_the_valence_edge's_spins_on_one_axis_in_r²SCAN_in_%": null, "split-off_energy_of_the_conduction_edge_in_r²SCAN_in_eV": null, "spin_splitting_at_the_conduction_edge_in_r²SCAN_in_meV": 0, "linear_coefficient_of_the_conduction_edge's_spin_splitting_in_r²SCAN_in_eV_Å": 0, "share_of_Rashba's_pattern_in_the_conduction_edge's_spins_in_r²SCAN_in_%": 0, "share_of_the_conduction_edge's_spins_on_one_axis_in_r²SCAN_in_%": null, "overall_share_of_the_conduction_edge's_spins_on_one_axis_in_r²SCAN_in_%": null, "valley_splitting_of_the_valence_edge_in_r²SCAN_in_meV": 0}, "notes_on_the_results": {"notes": ["Band gap with the coupling: 3.34 eV, indirect, from Γ to the zone-boundary point k = (0, 0.5, 0.5), against 3.36 eV without it. At the valence edge's k-point the direct gap is only 74 meV wider. Here k is in the reciprocal axes of the conventional cell.", "Without the coupling, neither edge is a threefold level that lies clear of the other bands, so no split-off energy is given."]}, "run_times": {"this_calculation": ["r²SCAN+SOC single point with band energies (40 atoms, 20 k-points, with a search for the band edges over many further k-points): 36 s on 16 vCPUs (Intel Xeon)."]}}